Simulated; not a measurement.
{"formula": "Ba3WO6", "space_group": "P-1", "property": "refractive index and optical absorption", "method": {"name": "r²SCAN by independent particles, moved to HSE06's gap, without excitons, local fields, phonons or spin–orbit coupling", "program": "dft", "known_error": "In our tests on 54 crystals with direct gaps over 1.2 eV, it missed the refractive index measured below the gap by 3% on average, while Abbe numbers were about a quarter too high, and absorption near the edge was often only half the measured."}, "notes": ["If p, d or f levels of W form a band edge, spin–orbit coupling mixes them, which can brighten a weak or forbidden transition, though not one that parity forbids, and can shrink the spread between polarisations.", "The onsets share the error of HSE06's gap. In our tests on 35 oxides of early transition metals to which it gave over 4 eV, HSE06's gap was always wider than the measured one, mostly an edge of absorption, by 1.0 eV on average.", "The remaining notes are on the crystal's structure and ground state.", "In a wide-gap oxide of Ti, V, Nb, Ta, Mo or W, the gap in r²SCAN is typically 0 to 15% below the measured edge of absorption, by our tests."], "values": {"refractive_index_at_long_wavelengths": 2.01, "electronic_permittivity": 4.05, "refractive_index_at_589_nm": 2.06, "refractive_index_at_589_nm_by_polarisation": {"at 28° from b": 2.05, "at 14° from a": 2.07, "at 31° from c": 2.07}, "birefringence_at_long_wavelengths": 0.02, "birefringence_at_589_nm": 0.021, "abbe_number": 27, "onset_of_direct_absorption_at_1_per_μm_eV": 4.63, "onset_above_band_gap_eV": 0.35, "onset_of_direct_absorption_at_10_per_μm_eV": 5.02, "direct_absorption_at_589_nm_per_μm": 0, "efficiency_of_an_ideal_solar_cell_0.5_μm_thick_by_direct_absorption_percent": 0.0}, "structure": {"cell": {"a": 6.063, "b": 6.541, "c": 8.785, "alpha": 86.46, "beta": 90.06, "gamma": 89.73}, "sites": [["Ba", "2i", 0.2462, 0.2945, 0.2423], ["Ba", "2i", 0.2461, 0.7775, 0.4989], ["Ba", "2i", 0.2488, 0.8219, 0.0348], ["W", "2i", 0.2542, 0.2224, 0.7358], ["O", "2i", 0.0043, 0.0321, 0.729], ["O", "2i", 0.0692, 0.4481, 0.686], ["O", "2i", 0.1975, 0.2331, 0.9531], ["O", "2i", 0.3076, 0.1777, 0.5255], ["O", "2i", 0.4428, 0.9771, 0.7911], ["O", "2i", 0.4831, 0.6198, 0.257]], "relaxed_in": "r²SCAN", "starting_structure": "a calculated one from the Alexandria database"}, "ground_state": {"method": "r²SCAN", "program": "dft", "energy_above_hull_meV_per_atom": 37, "magnetic_order": "none"}, "notes_on_the_results": {"notes": ["Every transition is moved up by 0.99 eV, which makes the least direct gap 4.35 eV, as in HSE06. The band gap in HSE06 is 4.28 eV, and without phonons nothing is absorbed between the two.", "The transition across r²SCAN's least direct gap, at Γ, is forbidden or nearly so: its Kane energy 2|p|²/m is under 0.01 eV. The first transition at that point whose mean Kane energy is 1 eV or more lies 1.03 eV higher.", "Some polarisation reaches 1 per μm at 4.59 eV, and at 4.71 eV all of them do, a spread of 0.12 eV. The first polarisation lies at 13° from a and the last at 18° from b, 78° apart.", "Up to 11 eV, the mean ε₂, smoothed, has peaks of 6.8 at 5.9 eV and 3.0 at 7.2 eV.", "The remaining notes are on the crystal's structure and ground state.", "The crystal lies 37 meV per atom above another structure of this formula, one built by analogy with a form of Sr₃WO₆, in space group P1."]}, "run_times": {"this_property": ["HSE06 single point with band energies (20 atoms, 18 k-points, bands at 9 k-points): 38 s on 16 vCPUs (AMD EPYC).", "r²SCAN single point with independent-particle optics, 2 runs (20 atoms, 60 k-points): 17 s (1 k-point for the optics, 75 empty bands) and 6.2 min (110 empty bands) on 16 vCPUs (AMD EPYC).", "Together these used 1.9 vCPU-hours."]}}